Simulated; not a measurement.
{"formula": "Y5BTe2", "space_group": "Pbam", "property": "orbital make-up of the electronic states", "method": {"name": "r²SCAN+rVV10, with Löwdin's projections of the states", "program": "our DFT code", "known_error": "In our tests on 61 crystals, our DFT code and VASP agreed within 0.05 eV on a centre and 1 point on a share nine times in ten, but another choice of orbitals often changes a share by 10 to 60% of itself, and typically moves a centre by 0.1 eV, or by 0.3 for an early metal's d and 0.7 for a metal's p."}, "notes": ["Our DFT code projects the states on free atoms' orbitals, made orthogonal by Löwdin's method, and our own script averages over energy, so counts and shares are approximate.", "A shell's centre is the mean energy of the middle 80% of its filled states, over all its element's atoms, and its marks are the means around their 10% and 90% points. Its count includes its share of the bonds, so a formally empty shell has one too.", "Energies are from the Fermi level, and states are counted down to −17 eV. A shell may have gaps between its marks, so its centre is a mean and needn't be a level. Weight in a distant band can pull a mark far out, and the centre too.", "Densities of states are of both spins, and are converged to about 5%, except beside narrow peaks and in dips. Those at the Fermi level are averaged over about 0.1 eV, so beside a steep edge they take in its tail.", "The rest of the states lies in shells that aren't named, such as most elements' outer s, or in no orbital, as between the atoms. Most metals' empty p shells aren't projected on, so their neighbours' counts and shares take in part of that weight.", "The d shell of Y is wide enough to take in part of the neighbours' states, so its weight in the filled states and at the Fermi level can be too high.", "These states are calculated without spin–orbit coupling, which would split Te 5p.", "The remaining notes are on the crystal's structure and ground state.", "r²SCAN+rVV10 can give a metal moments that are too large, or that the real one lacks, and can choose the wrong order."], "caution": "The crystal's structure or ground state is in some doubt; see the notes after the results.", "structure": {"cell": {"a": 9.204, "b": 11.634, "c": 3.943}, "sites": [["Y", "2a", 0, 0, 0], ["Y", "4g", 0.0959, 0.2925, 0], ["Y", "4h", 0.1737, 0.5509, 0.5], ["B", "2c", 0, 0.5, 0], ["Te", "4h", 0.1397, 0.8187, 0.5]], "relaxed_in": "r²SCAN+rVV10", "starting_structure": "a calculated one from the Alexandria database"}, "values": {"filled_shells": {"Y 4d": {"electrons_per_atom": 2.1, "centre_eV": -1.83, "lower_mark_eV": -6.2, "upper_mark_eV": -0.2}, "B 2p": {"electrons_per_atom": 2.6, "centre_eV": -1.38, "lower_mark_eV": -2.1, "upper_mark_eV": -0.6}, "Te 5s": {"electrons_per_atom": 1.6, "centre_eV": -12.59, "lower_mark_eV": -12.9, "upper_mark_eV": -12.0}, "Te 5p": {"electrons_per_atom": 4.4, "centre_eV": -4.37, "lower_mark_eV": -5.3, "upper_mark_eV": -2.9}}, "states_at_the_fermi_level_per_eV_per_atom": 0.59, "mean_states_per_eV_per_atom_in_ranges_from_the_fermi_level": {"−1.5 to 0 eV": 0.74, "−0.3 to 0 eV": 0.73, "0 to 0.3 eV": 0.73, "0 to 1.5 eV": 0.65}, "shares_at_the_fermi_level_percent": {"Y 4d": 83, "B 2p": 4, "Te 5p": 2, "the rest": 11}, "states_at_the_fermi_level_per_eV_per_atom_of_its_element": {"Y 4d": 0.79, "B 2p": 0.19, "Te 5s": 0.005, "Te 5p": 0.038}}, "ground_state": {"method": "r²SCAN+rVV10", "program": "our DFT code", "energy_above_hull_meV_per_atom": 60, "magnetic_order": "ferromagnetic", "kind_of_order_is_decided_in_this_method": false}, "notes_on_the_results": {"notes": ["Within 1.5 eV of the Fermi level the density of states, per eV and atom and averaged over about 0.1 eV, is highest (1.20) at −0.55 eV. It stays above half of that from −0.78 to −0.03 eV. Within 1.5 eV of the Fermi level it is lowest (0.33) at −0.90 eV.", "The remaining notes are on the crystal's structure and ground state.", "The magnetic order is undecided, since the lowest states are too close to rank with confidence."]}, "run_times": {"this_property": ["Our DFT code, r²SCAN+rVV10 single point with density of states (16 atoms, 108 k-points, 714-point k-mesh for the density of states, spin-polarised): 97 s on 16 vCPUs (AMD EPYC)."]}}